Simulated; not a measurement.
{"material": "amorphous N₃₁H₂₆Si₂₃C₂₀ at 2.621 g/cm³", "family": "covalent amorphous films", "design": {"base": "C", "second": "H", "second_percent": 26, "third": "N", "third_percent": 31, "fourth": "Si", "fourth_percent": 23, "packing": 94}, "nominal_atomic_percent": {"C": 20.0, "H": 26.0, "N": 31.0, "Si": 23.0}, "method": "One cell of this glass, which learned potentials quenched from the melt and DFT then relaxed. One cell's values scatter about the glass's. Springs hindered gas molecules from forming while it was hot, and where there is Si they also hinder any O from bonding to C or H. The density is an input. So fast a quench leaves far more dangling bonds than a real film has, and the composition may really crystallise or unmix. VASP then calculated the cells in r²SCAN+rVV10 at one k-point, without spin. A cell counts as relaxed if no force is over 0.15 eV/Å. A learned potential proposes how the ions follow a strain or a field, and directions in which it slides are pinned. That can leave one cell's modulus a fifth too high. The moduli are Voigt's averages, an upper bound. Neighbours are counted within 0.4 Å of the sum of their covalent radii but not across four-membered rings, and their means are over the atoms other than hydrogen. The mean bond length averages each kind of bond's median, and leaves out bonds to hydrogen. The formation energy is from the elements' crystals and molecules, whose runs had their own cutoff and k-meshes, with no correction. The electrons' responses are plain r²SCAN's. The spectrum is of independent electrons on a finer mesh, with the empty bands raised by HSE06's shift. The index is at 633 nm, from ε∞ in a finite field, with that spectrum's dispersion. A defect's absorption can pull a cell's index below √ε∞.", "check_against_measurements": {"summary": "Against measurements on deposited films, at their measured densities, this method's mean error, and its root-mean-square error in a change, were: Young's modulus 15% high and 31% (9 cases, and 4 with no value); index 31% high and 76% (10 cases, and 7 with no value); dielectric constant κ 4% low and 23% (13 cases, and 1 with no value). Over amorphous materials of all sorts, they were 1% high and 2% for 50 bond lengths, and 1% high and 13% for 53 coordination numbers. The index did no better than predicting no change. No formation energy or thermal conductivity was compared.", "properties": {"Young's modulus": {"bar": "missed, with an error in a change of 31%, against a bar of 22% and 143% for predicting no change", "least_change_taken_as_resolved": "37%"}, "dielectric constant κ": {"bar": "missed, with an error in a change of 23%, against a bar of 15% and 40% for predicting no change", "least_change_taken_as_resolved": "27%"}, "mean bond length": {"bar": "missed, with an error in a change of 2.7% among films, against a bar of 2% and 22% for predicting no change", "least_change_taken_as_resolved": "4%"}, "mean coordination number": {"bar": "missed, with an error in a change of 13% (15% among films), against a bar of 10% and 69% for predicting no change", "least_change_taken_as_resolved": "17%"}}, "failed": {"refractive index": "an error in a change of 76%, against a bar of 3.5% and 18% for predicting no change"}}, "atoms_in_the_cell": {"C": 25, "H": 32, "N": 38, "Si": 28}, "density_g_per_cm3": 2.621, "youngs_modulus_gpa": 189.743, "mean_coordination": 3.407, "mean_bond_length_angstrom": 1.686, "formation_energy_ev_per_atom": -0.474, "pressure_gpa": 5.333, "bulk_modulus_gpa": 153.086, "shear_modulus_gpa": 73.349, "failures": [], "structure_from_the_learned_potential": {"cubic_cell_side_angstrom": 10.151, "positions_angstrom": {"C": [[7.279, 7.657, 4.612], [2.105, 1.645, 6.795], [1.515, 0.278, 4.878], [5.842, 7.976, 5.051], [2.559, 0.562, 7.468], [5.274, 5.626, 0.02], [8.317, 6.999, 2.301], [6.331, 6.218, 9.29], [3.17, 8.498, 7.633], [1.406, 8.12, 0.254], [1.504, 6.82, 0.98], [3.451, 9.164, 0.746], [5.317, 4.153, 0.128], [4.965, 1.265, 5.498], [3.319, 7.059, 7.612], [1.799, 9.293, 5.645], [6.355, 3.453, 0.614], [6.266, 5.904, 7.807], [7.74, 3.958, 0.516], [1.738, 1.514, 5.482], [2.531, 9.438, 6.868], [2.216, 9.247, 0.235], [0.367, 6.39, 0.033], [7.277, 7.401, 3.064], [6.133, 4.434, 7.453]], "H": [[3.093, 9.346, 3.546], [4.438, 1.789, 4.707], [8.117, 7.004, 1.243], [3.772, 8.19, 1.08], [3.629, 8.967, 8.473], [4.643, 1.476, 7.52], [4.148, 6.788, 8.242], [2.625, 1.109, 1.544], [5.979, 1.051, 5.14], [2.423, 6.276, 0.746], [7.853, 4.922, 1.024], [6.689, 4.669, 2.835], [5.46, 6.448, 7.34], [5.0, 8.456, 9.372], [4.463, 0.311, 5.654], [2.959, 0.694, 8.465], [1.524, 2.407, 4.939], [2.481, 6.553, 8.103], [9.577, 6.13, 0.509], [5.73, 9.007, 5.382], [5.405, 6.037, 1.026], [8.056, 4.131, 9.639], [4.277, 5.933, 9.853], [6.287, 7.277, 9.459], [5.545, 7.358, 5.888], [1.864, 10.147, 9.903], [7.309, 5.932, 9.658], [6.578, 3.792, 8.214], [0.619, 8.908, 2.473], [3.447, 6.609, 6.632], [6.702, 4.179, 6.558], [6.414, 0.947, 7.742]], "N": [[10.047, 2.178, 3.473], [1.999, 4.019, 3.637], [7.865, 6.547, 5.415], [1.882, 6.414, 4.942], [5.583, 9.26, 9.528], [0.845, 5.372, 9.287], [1.026, 2.682, 9.137], [0.35, 7.8, 9.674], [4.649, 3.208, 2.903], [6.15, 8.006, 2.424], [9.568, 5.109, 3.82], [8.153, 7.977, 8.06], [1.248, 6.753, 2.387], [1.132, 4.319, 6.637], [8.329, 3.398, 5.316], [9.246, 1.431, 0.482], [0.485, 9.823, 2.055], [4.993, 2.021, 6.738], [3.389, 3.817, 8.234], [7.194, 0.299, 7.815], [0.079, 3.838, 1.473], [9.055, 2.248, 7.649], [3.367, 8.393, 3.406], [4.022, 1.617, 9.875], [4.125, 6.085, 3.275], [0.437, 7.284, 7.111], [7.622, 2.46, 2.77], [3.944, 4.399, 5.475], [6.512, 4.896, 3.813], [8.554, 0.527, 5.282], [2.703, 3.874, 0.864], [9.859, 10.128, 8.117], [2.383, 1.572, 2.418], [8.929, 5.177, 7.436], [7.917, 9.267, 0.428], [8.12, 9.917, 2.825], [9.901, 8.048, 4.319], [5.711, 0.648, 1.709]], "Si": [[9.134, 3.641, 6.764], [9.801, 8.414, 8.188], [8.617, 0.7, 7.011], [0.371, 3.846, 3.141], [0.93, 7.729, 5.516], [8.791, 2.814, 1.426], [6.796, 9.482, 1.796], [2.592, 6.876, 3.442], [8.5, 1.993, 4.221], [0.413, 5.632, 7.636], [4.691, 0.283, 0.347], [4.561, 3.669, 6.954], [8.516, 9.155, 4.332], [9.093, 10.096, 1.374], [9.855, 6.712, 3.188], [1.924, 3.14, 7.74], [2.248, 4.757, 5.204], [4.88, 7.661, 3.53], [2.992, 3.159, 2.438], [8.027, 5.0, 4.591], [7.207, 9.218, 8.981], [9.896, 1.538, 9.023], [7.832, 6.522, 7.14], [1.032, 0.868, 3.163], [4.826, 4.625, 3.919], [3.845, 3.237, 9.838], [1.151, 3.929, 0.171], [6.004, 2.337, 2.062]]}}, "structure_relaxed_by_dft": {"cubic_cell_side_angstrom": 10.151, "positions_angstrom": {"C": [[7.312, 7.649, 4.616], [2.145, 1.614, 6.849], [1.534, 0.277, 4.936], [5.888, 8.013, 5.054], [2.608, 0.535, 7.53], [5.232, 5.651, 0.008], [8.368, 7.004, 2.317], [6.257, 6.3, 9.284], [3.13, 8.386, 7.723], [1.437, 8.122, 0.243], [1.524, 6.802, 0.957], [3.462, 9.136, 0.803], [5.314, 4.181, 0.156], [4.948, 1.257, 5.461], [3.378, 6.971, 7.453], [1.876, 9.281, 5.7], [6.366, 3.492, 0.613], [6.301, 5.883, 7.823], [7.744, 4.039, 0.568], [1.714, 1.505, 5.541], [2.596, 9.403, 6.948], [2.215, 9.269, 0.316], [0.372, 6.392, 0.018], [7.32, 7.389, 3.079], [6.196, 4.408, 7.504]], "H": [[3.107, 9.294, 3.686], [4.358, 1.789, 4.718], [8.191, 7.069, 1.254], [3.787, 8.138, 1.064], [3.304, 8.666, 8.739], [4.676, 1.461, 7.474], [4.055, 6.591, 8.204], [2.605, 1.114, 1.546], [5.933, 1.043, 5.017], [2.434, 6.249, 0.706], [7.883, 4.972, 1.14], [6.676, 4.915, 2.74], [5.491, 6.366, 7.294], [4.914, 9.083, 8.697], [4.451, 0.305, 5.653], [2.985, 0.671, 8.537], [1.433, 2.408, 5.045], [2.513, 6.31, 7.569], [9.575, 6.158, 0.495], [5.783, 9.081, 5.256], [5.337, 6.076, 1.017], [8.071, 4.279, 9.701], [4.222, 5.927, 9.838], [6.009, 7.354, 9.321], [5.603, 7.511, 5.97], [1.87, 0.05, 10.033], [7.24, 6.2, 9.741], [6.551, 3.715, 8.282], [0.574, 8.91, 2.529], [3.779, 6.766, 6.461], [6.643, 4.171, 6.519], [6.419, 0.831, 7.634]], "N": [[10.05, 2.172, 3.51], [2.039, 4.007, 3.661], [7.872, 6.532, 5.425], [1.897, 6.403, 4.909], [5.561, 9.342, 9.451], [0.801, 5.348, 9.28], [0.977, 2.719, 9.103], [0.379, 7.804, 9.662], [4.662, 3.188, 2.887], [6.185, 7.973, 2.444], [9.595, 5.079, 3.855], [8.195, 7.95, 8.109], [1.273, 6.735, 2.367], [1.341, 4.389, 6.647], [8.185, 3.366, 5.316], [9.252, 1.438, 0.483], [0.479, 9.821, 2.085], [5.079, 2.004, 6.71], [3.46, 3.75, 8.262], [7.16, 0.133, 7.678], [0.09, 3.824, 1.506], [8.875, 2.212, 7.717], [3.397, 8.382, 3.379], [3.986, 1.625, 10.044], [4.149, 6.069, 3.272], [0.415, 7.235, 7.095], [7.623, 2.448, 2.754], [4.031, 4.392, 5.475], [6.536, 4.944, 3.751], [8.582, 0.518, 5.273], [2.677, 3.879, 0.874], [9.851, 10.134, 8.111], [2.368, 1.565, 2.426], [8.917, 5.138, 7.425], [7.895, 9.283, 0.437], [8.148, 9.911, 2.842], [9.951, 8.039, 4.337], [5.725, 0.603, 1.747]], "Si": [[8.466, 3.602, 6.949], [9.848, 8.403, 8.164], [8.608, 0.646, 7.0], [0.406, 3.82, 3.178], [1.001, 7.733, 5.54], [8.794, 2.834, 1.425], [6.822, 9.464, 1.847], [2.615, 6.857, 3.426], [8.491, 1.984, 4.217], [0.437, 5.548, 7.586], [4.702, 0.262, 0.388], [4.591, 3.641, 6.959], [8.575, 9.144, 4.339], [9.101, 10.109, 1.379], [9.906, 6.684, 3.22], [1.952, 3.146, 7.727], [2.316, 4.768, 5.232], [4.902, 7.638, 3.553], [2.991, 3.144, 2.441], [8.037, 4.984, 4.573], [7.203, 9.202, 8.989], [9.87, 1.556, 9.014], [7.872, 6.536, 7.153], [1.05, 0.854, 3.221], [4.862, 4.604, 3.897], [3.845, 3.24, 9.892], [1.128, 3.934, 0.174], [6.006, 2.317, 2.03]]}}, "run_times": ["melt and quenches on learned NEPs in LAMMPS, and an anneal on PET-MAD-S 1.6, 6 runs (120 to 123 atoms): 3,687 to 3,869 s each on 4 vCPUs (Intel Xeon).", "r²SCAN+rVV10 relaxation in VASP, 6 runs (120 to 123 atoms): 430 to 2,355 s each on 16 vCPUs (AMD EPYC).", "r²SCAN response to a field in VASP, 3 runs (120 to 123 atoms): 1,061 to 2,220 s each on 16 vCPUs (AMD EPYC).", "r²SCAN+rVV10 force constants in VASP, 3 runs (120 to 123 atoms): 495 to 934 s each on 16 vCPUs (AMD EPYC, Intel Xeon).", "r²SCAN+rVV10 elastic constants in VASP, 6 runs (120 to 123 atoms): 434 to 1,761 s each on 16 vCPUs (AMD EPYC, Intel Xeon).", "HSE06 levels in VASP, 4 runs (120 to 123 atoms): 97 to 951 s each on 16 vCPUs (AMD EPYC).", "r²SCAN optical spectrum in VASP, 4 runs (120 to 123 atoms): 166 to 565 s each on 16 vCPUs (AMD EPYC, Intel Xeon).", "r²SCAN response to a field in VASP, with no result: 125 s on 16 vCPUs (AMD EPYC)."]}